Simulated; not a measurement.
{"formula": "Na3Ni(CO3)(PO4)", "space_group": "P2_1/m", "property": "orbital make-up of the electronic states", "method": {"name": "r²SCAN+U (U = 2.4 eV on Ni), with Löwdin's projections of the states", "program": "our DFT code", "known_error": "In our tests on eleven compounds of Cr to Ni, VASP's U, which acts on other orbitals than our DFT code's, gave the d states 1 to 9 points more of the valence edge, in one made the lowest empty state another band's, and moved the d states' centre up by up to 0.4 eV and the anion's p down by up to 0.6 in the five where those were compared, while another choice of orbitals often changes a share by 10 to 60% of itself."}, "notes": ["Our DFT code projects the states on free atoms' orbitals, made orthogonal by Löwdin's method, and our own script averages over energy, so counts and shares are approximate.", "A shell's centre is the mean energy of the middle 80% of its filled states, over all its element's atoms, and its marks are the means around their 10% and 90% points. Its count includes its share of the bonds, so a formally empty shell has one too.", "What a shell has below the lowest energy that is counted, as in the 2s bands of N, O and F, is left out, so its count can be short.", "Energies are from the valence-band top, and states are counted down to −12 eV. A shell may have gaps between its marks, so its centre is a mean and needn't be a level. Weight in a distant band can pull a mark far out, and the centre too.", "The U lowers the filled states of the shell that it acts on and raises the empty ones, so these figures depend on its size.", "The shares of the highest filled and the lowest empty state are means over any states that are degenerate with them. Those within 0.3 eV can differ, since a flatter band nearby can outweigh that state.", "The rest of the states lies in shells that aren't named, such as most elements' outer s, or in no orbital, as between the atoms. Most metals' empty p shells aren't projected on, so their neighbours' counts and shares take in part of that weight.", "The remaining notes are on the crystal's structure and ground state.", "In our tests on oxides of divalent Mn or Ni, the gap in r²SCAN with a U was mostly too narrow, by up to 1.8 eV.", "r²SCAN+U can choose the wrong magnetic order, or give one to a crystal that really has none."], "caution": "The crystal's structure or ground state is in some doubt; see the notes after the results.", "values": {"filled_shells": {"Ni 3d": {"electrons_per_atom": 8.2, "centre_eV": -2.24, "lower_mark_eV": -4.8, "upper_mark_eV": -0.6}, "C 2p": {"electrons_per_atom": 1.4, "centre_eV": -6.16, "lower_mark_eV": -6.6, "upper_mark_eV": -5.2}, "P 3p": {"electrons_per_atom": 1.1, "centre_eV": -5.01, "lower_mark_eV": -6.1, "upper_mark_eV": -2.6}, "O 2p": {"electrons_per_atom": 5.0, "centre_eV": -2.99, "lower_mark_eV": -6.7, "upper_mark_eV": -0.6}}, "shares_within_0.3_eV_of_the_valence_band_top_percent": {"O 2p": 80, "Ni 3d": 18, "the rest": 2}, "shares_within_0.3_eV_of_the_conduction_band_bottom_percent": {"Ni 3d": 85, "O 2p": 10, "P 3p": 1, "the rest": 4}, "shares_of_the_highest_filled_state_percent": {"O 2p": 82, "Ni 3d": 16, "the rest": 2}, "shares_of_the_lowest_empty_state_percent": {"Ni 3d": 86, "O 2p": 9, "P 3p": 1, "the rest": 4}}, "structure": {"cell": {"a": 5.097, "b": 6.578, "c": 8.819, "beta": 90.73}, "sites": [["Na", "2e", 0.232, 0.25, 0.0817], ["Na", "4f", 0.2509, 0.5049, 0.7315], ["Ni", "2e", 0.7803, 0.25, 0.6512], ["C", "2e", 0.7249, 0.25, 0.9368], ["P", "2e", 0.2918, 0.25, 0.4152], ["O", "2e", 0.1485, 0.25, 0.5667], ["O", "2e", 0.5176, 0.25, 0.8514], ["O", "2e", 0.5916, 0.25, 0.4474], ["O", "2e", 0.7088, 0.25, 0.0814], ["O", "2e", 0.9506, 0.25, 0.8719], ["O", "4f", 0.2199, 0.0631, 0.3168]], "relaxed_in": "r²SCAN+U (U = 2.4 eV on Ni)", "starting_structure": "a calculated one from the Materials Project"}, "ground_state": {"method": "r²SCAN+U", "program": "our DFT code", "energy_above_hull_meV_per_atom": 0, "magnetic_order": "antiferromagnetic"}, "notes_on_the_results": {"notes": ["The remaining notes are on the crystal's structure and ground state.", "Learned potentials relaxed some other structures of this formula and put them higher, and DFT didn't calculate them, so one may still be lower."]}, "run_times": {"this_property": ["Our DFT code, r²SCAN+U single point with density of states (52 atoms, 3×3×3 k-mesh, 7×7×7 k-mesh for the density of states, spin-polarised): 4.1 min on 16 vCPUs (AMD EPYC)."]}}